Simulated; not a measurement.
{"formula": "ZrNiPtZn", "space_group": "I-4m2", "property": "orbital make-up of the electronic states", "method": {"name": "r²SCAN, with Löwdin's projections of the states", "program": "our DFT code", "known_error": "In our tests on 61 crystals, our DFT code and VASP agreed within 0.05 eV on a centre and 1 point on a share nine times in ten, but another choice of orbitals often changes a share by 10 to 60% of itself, and typically moves a centre by 0.1 eV, or by 0.3 for an early metal's d and 0.7 for a metal's p."}, "notes": ["Our DFT code projects the states on free atoms' orbitals, made orthogonal by Löwdin's method, and our own script averages over energy, so counts and shares are approximate.", "A shell's centre is the mean energy of the middle 80% of its filled states, over all its element's atoms, and its marks are the means around their 10% and 90% points. Its count includes its share of the bonds, so a formally empty shell has one too.", "In our tests against measurement (in arXiv:1505.05245 and arXiv:2007.11150), r²SCAN put the d states of Zn and Cd 1.6 to 3.2 eV too high.", "Energies are from the Fermi level, and states are counted down to −12 eV, or −17 for Zr 4d and Zn 3d. A shell may have gaps between its marks, so its centre is a mean and needn't be a level. Weight in a distant band can pull a mark far out, and the centre too.", "Densities of states are of both spins, and are converged to about 5%, except beside narrow peaks and in dips. Those at the Fermi level are averaged over about 0.1 eV, so beside a steep edge they take in its tail.", "The rest of the states lies in shells that aren't named, such as most elements' outer s, or in no orbital, as between the atoms. Most metals' empty p shells aren't projected on, so their neighbours' counts and shares take in part of that weight.", "These states are calculated without spin–orbit coupling, which would split Pt 5d."], "caution": "The crystal's structure or ground state is in some doubt; see the notes after the results.", "structure": {"cell": {"a": 4.041, "c": 7.426}, "sites": [["Zr", "2a", 0, 0, 0], ["Ni", "2c", 0, 0.5, 0.25], ["Pt", "2d", 0, 0.5, 0.75], ["Zn", "2b", 0, 0, 0.5]], "relaxed_in": "r²SCAN", "starting_structure": "a calculated one from the Alexandria database"}, "values": {"filled_shells": {"Zr 4d": {"electrons_per_atom": 3.3, "centre_eV": -3.02, "lower_mark_eV": -6.1, "upper_mark_eV": -0.5}, "Ni 3d": {"electrons_per_atom": 8.9, "centre_eV": -2.04, "lower_mark_eV": -3.4, "upper_mark_eV": -1.3}, "Pt 5d": {"electrons_per_atom": 9.0, "centre_eV": -4.14, "lower_mark_eV": -5.6, "upper_mark_eV": -2.3}, "Zn 3d": {"electrons_per_atom": 9.9, "centre_eV": -7.58, "lower_mark_eV": -7.7, "upper_mark_eV": -7.0}}, "states_at_the_fermi_level_per_eV_per_atom": 0.35, "mean_states_per_eV_per_atom_in_ranges_from_the_fermi_level": {"−1.5 to 0 eV": 0.5, "−0.3 to 0 eV": 0.43, "0 to 0.3 eV": 0.38, "0 to 1.5 eV": 0.49}, "shares_at_the_fermi_level_percent": {"Zr 4d": 34, "Ni 3d": 27, "Pt 5d": 10, "Zn 3d": 1, "the rest": 29}, "states_at_the_fermi_level_per_eV_per_atom_of_its_element": {"Zr 4d": 0.47, "Ni 3d": 0.38, "Pt 5d": 0.14, "Zn 3d": 0.008}}, "ground_state": {"method": "r²SCAN", "program": "our DFT code", "energy_above_hull_meV_per_atom": 71, "magnetic_order": "antiferromagnetic", "kind_of_order_is_decided_in_this_method": false}, "notes_on_the_results": {"notes": ["Within 1.5 eV of the Fermi level the density of states, per eV and atom and averaged over about 0.1 eV, is highest (1.21) at the lower end of that range. Within 1.5 eV of the Fermi level it is lowest (0.27) at +1.00 eV.", "The remaining notes are on the crystal's structure and ground state.", "The magnetic order is undecided, since the lowest states are too close to rank with confidence. DFT often gives a metal weak moments that the real one lacks, so this one's may not be real."]}, "run_times": {"this_property": ["Our DFT code, r²SCAN single point with density of states (8 atoms, 405 k-points, 2,304-point k-mesh for the density of states, spin-polarised): 26 s on 16 vCPUs (AMD EPYC)."]}}